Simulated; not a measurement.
{"formula": "C15H17ClN2O", "space_group": "P-1", "property": "relaxed structure and formation energy", "method": {"name": "r²SCAN+rVV10", "program": "dft", "known_error": "On molecular and organic crystals with hydrogen in our tests, none with a Hubbard U, it put 14 formation energies 0.1 eV per atom below their measured enthalpies, and made volumes 5% too small, on average. Its competing phases and elements may have used any of our builds. Put on one zero, their energies agreed within 0.13 meV per atom in nine of ten, but about one magnetic run in fifty ended in another state."}, "notes": ["DFT took every step of the relaxation. No distortion of lower symmetry was looked for, except any that an order of spins or orbitals brings, so the crystal may be unstable against one.", "The hull is built from a list of measured and predicted phases of these elements, in the same method. Most of those were relaxed by a learned potential and then loosely by DFT, which in a few left the potential's cell as it was.", "The formation energy leaves out zero-point energy, which matters with so much hydrogen, and in our tests those of compounds rich in N–H bonds lay 0.06 to 0.19 eV per atom below their measured enthalpies.", "The cohesive energy is relative to free atoms, and not to free molecules.", "An organic compound can lie far above the hull and still keep, since its bonds change only over high barriers.", "The groups are judged by their atoms' distances, and leave out bonds to metals.", "A label such as C1 counts that element's sites, in the structure's order.", "The formation energy is relative to graphite, H₂ molecules, O₂ molecules, N₂ molecules and Cl₂ molecules.", "Our list of phases has no other structure of this formula, so none was compared."], "caution": "Some of these results are doubtful; see the notes after them.", "structure": {"cell": {"a": 6.856, "b": 9.371, "c": 11.215, "alpha": 67.72, "beta": 82.97, "gamma": 76.04}, "sites": [["C", "2i", 0.0449, 0.0681, 0.1968], ["C", "2i", 0.1205, 0.8935, 0.2445], ["C", "2i", 0.1588, 0.8174, 0.1568], ["C", "2i", 0.1772, 0.6463, 0.5837], ["C", "2i", 0.1912, 0.6696, 0.4547], ["C", "2i", 0.2239, 0.4732, 0.8122], ["C", "2i", 0.2273, 0.4953, 0.6807], ["C", "2i", 0.2351, 0.6588, 0.1768], ["C", "2i", 0.2546, 0.5362, 0.4166], ["C", "2i", 0.2698, 0.6104, 0.0623], ["C", "2i", 0.2788, 0.3238, 0.9035], ["C", "2i", 0.2893, 0.3622, 0.6428], ["C", "2i", 0.2995, 0.3882, 0.5098], ["C", "2i", 0.3367, 0.1921, 0.8657], ["C", "2i", 0.3427, 0.2105, 0.7375], ["H", "2i", 0.1149, 0.9047, 0.7754], ["H", "2i", 0.0614, 0.1189, 0.0924], ["H", "2i", 0.1212, 0.9042, 0.4194], ["H", "2i", 0.1291, 0.7486, 0.6115], ["H", "2i", 0.1276, 0.123, 0.2387], ["H", "2i", 0.1253, 0.6007, 0.0374], ["H", "2i", 0.1334, 0.8932, 0.0572], ["H", "2i", 0.1816, 0.5762, 0.8394], ["H", "2i", 0.2804, 0.3071, 1.0046], ["H", "2i", 0.3085, 0.0753, 0.4301], ["H", "2i", 0.3171, 0.9507, 0.5692], ["H", "2i", 0.3408, 0.4324, 0.2827], ["H", "2i", 0.3479, 0.2874, 0.4797], ["H", "2i", 0.3722, 0.4957, 0.0834], ["H", "2i", 0.3278, 0.6982, 0.9791], ["H", "2i", 0.378, 0.0749, 0.9381], ["H", "2i", 0.3896, 0.1084, 0.709], ["O", "2i", 0.2244, 0.019, 0.5007], ["N", "2i", 0.1433, 0.8275, 0.3714], ["N", "2i", 0.2796, 0.5411, 0.2888], ["Cl", "2i", 0.4837, 0.2004, 0.2669]], "relaxed_in": "r²SCAN+rVV10", "before_relaxation": {"source": "a measured one from the Crystallography Open Database", "space_group": "P-1", "cell": {"a": 7.091, "b": 9.683, "c": 11.38, "alpha": 66.97, "beta": 81.21, "gamma": 73.74}, "sites": [["C", "2i", 0.0419, 0.049, 0.2054], ["C", "2i", 0.1135, 0.878, 0.2531], ["C", "2i", 0.1612, 0.8044, 0.1666], ["C", "2i", 0.1751, 0.631, 0.5878], ["C", "2i", 0.185, 0.654, 0.4615], ["C", "2i", 0.2241, 0.4593, 0.815], ["C", "2i", 0.23, 0.4829, 0.6837], ["C", "2i", 0.2337, 0.6503, 0.1845], ["C", "2i", 0.2521, 0.5258, 0.4232], ["C", "2i", 0.2726, 0.606, 0.0694], ["C", "2i", 0.2786, 0.3137, 0.9035], ["C", "2i", 0.2944, 0.3539, 0.6472], ["C", "2i", 0.3044, 0.3823, 0.5129], ["C", "2i", 0.3389, 0.1865, 0.8654], ["C", "2i", 0.3485, 0.2051, 0.7399], ["H", "2i", 0.043, 0.91, 0.757], ["H", "2i", 0.054, 0.087, 0.118], ["H", "2i", 0.094, 0.88, 0.423], ["H", "2i", 0.116, 0.723, 0.613], ["H", "2i", 0.121, 0.09, 0.243], ["H", "2i", 0.127, 0.624, 0.046], ["H", "2i", 0.144, 0.893, 0.07], ["H", "2i", 0.163, 0.542, 0.839], ["H", "2i", 0.272, 0.306, 0.985], ["H", "2i", 0.307, 0.057, 0.447], ["H", "2i", 0.323, 0.93, 0.57], ["H", "2i", 0.339, 0.427, 0.302], ["H", "2i", 0.353, 0.292, 0.496], ["H", "2i", 0.364, 0.505, 0.088], ["H", "2i", 0.365, 0.679, 0.997], ["H", "2i", 0.379, 0.077, 0.929], ["H", "2i", 0.405, 0.112, 0.71], ["O", "2i", 0.2296, 0.002, 0.5048], ["N", "2i", 0.1259, 0.8116, 0.3783], ["N", "2i", 0.2739, 0.5324, 0.2944], ["Cl", "2i", 0.4668, 0.2006, 0.268]]}}, "values": {"formation_energy_eV_per_atom": -0.177, "energy_above_hull_meV_per_atom": 143, "cohesive_energy_eV_per_atom": 4.87, "band_gap_eV": 1.72, "gap_is_direct": false, "least_direct_gap_eV": 1.74, "density_g_per_cm3": 1.42, "volume_Å3_per_atom": 8.98, "magnetic_order": "none", "covalent_groups_of_non_metals_per_formula_unit": {"C15H15N2": 1, "H2O": 1}, "dimensions_of_bonding": 0, "is_polar": false, "nearest_neighbours_Å": {"H–O": 0.98, "H–N": 1.02, "C–H": 1.08, "C–N": 1.33, "C–C": 1.37, "H–Cl": 2.16}, "neighbours": {"C1 and C10": "3 H at 1.09 to 1.10 Å and 1 C at 1.49 Å", "C2, C5, C8 and C9": "1 N at 1.33 to 1.41 Å and 2 C at 1.37 to 1.49 Å", "C3, C4, C6, C11, C13, C14 and C15": "1 H at 1.08 to 1.09 Å and 2 C at 1.37 to 1.41 Å (C–C–C 120 to 130°)", "C7 and C12": "3 C at 1.41 to 1.42 Å", "H1, H2, H4, H5, H6, H7, H8, H9, H13, H14, H15, H16 and H17": "1 C at 1.08 to 1.10 Å", "H3": "1 N at 1.02 Å, facing 1 O at 1.94 Å (N–H···O 151°)", "H10 and H11": "1 O at 0.98 Å, facing 1 Cl at 2.16 to 2.23 Å (O–H···Cl 177°)", "H12": "1 N at 1.03 Å, facing 1 Cl at 2.22 Å (N–H···Cl 178°)", "O": "2 H at 0.98 Å (105° apart)", "N1 and N2": "1 H at 1.02 to 1.03 Å and 2 C at 1.33 to 1.41 Å (C–N–C 132°)", "Cl": "3 H (1 at 2.16, 1 at 2.22 and 1 at 2.23 Å)"}, "lowest_mixture_of_other_formulas": [{"formula": "C", "share_of_atoms": 0.361}, {"formula": "CH4", "space_group": "I-43m", "share_of_atoms": 0.278, "formation_energy_eV_per_atom": -0.258, "structure_is_from": "the Materials Project"}, {"formula": "NH3·H2O", "space_group": "Pbca", "share_of_atoms": 0.194, "formation_energy_eV_per_atom": -0.675}, {"formula": "NH4Cl", "space_group": "P-43m", "share_of_atoms": 0.167, "formation_energy_eV_per_atom": -0.706, "structure_is_from": "the Materials Project"}], "energy_above_that_mixture_meV_per_atom": 143}, "measured": ["The calculation began from the structure of COD 2002097 (Rodier et al., Acta Crystallographica C, 1993, doi:10.1107/S0108270192008618)."], "notes_on_the_results": {"notes": ["Its volume ends 6% smaller than in the measured structure from which it began. The calculation leaves out thermal and zero-point expansion.", "The strongest bonds, judged by their lengths, form separate C₁₅H₁₅N₂ and H₂O groups and single Cl atoms, and the shortest contact between those is H–O at 1.94 Å. Between atoms other than H it is O–N at 2.88 Å.", "Started from a learned potential's guess instead, DFT ends with 72 of the 72 atoms over 0.15 Å from the places that are given, by up to 1.86 Å for H, in a cell that is strained by up to 16%. That is 65 meV higher for all 72 atoms together, though on another k-mesh.", "No moments survive from a start with parallel spins.", "The band gap is indirect, from the zone-boundary point k = (0, 0.5, 0.5) to Γ. The least direct gap lies at a point near k = (−0.01, 0.32, 0.17). Here k is in the reciprocal axes of the conventional cell.", "In our tests on crystals of molecules, so narrow a gap in r²SCAN+rVV10 was typically 25 to 40% narrower than HSE06's, which may itself be too narrow."]}, "run_times": {"relaxation_and_ground_state": ["The learned potential PET-MAD, first guess at the structure, which DFT may not use (72 atoms): 66 s on 4 vCPUs (Intel Xeon).", "r²SCAN+rVV10 single point, 2 runs (72 atoms, 18 k-points, spin-polarised): 15 to 18 s each on 16 vCPUs (AMD EPYC).", "r²SCAN+rVV10 relaxation, 6 runs (72 atoms): from 11 s (18 k-points, 2 steps) to 68 s (18 k-points, 23 steps) on 16 vCPUs, summing to 3.3 min.", "r²SCAN+rVV10 single point with band energies, 2 runs (72 atoms, 18 k-points): 16 s (bands at 30 k-points) and 27 s (bands at 81 k-points) on 16 vCPUs (AMD EPYC).", "Together these used 77 vCPU-minutes."]}}